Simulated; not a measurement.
{"formula": "CaIr2Al4", "space_group": "Pnma", "property": "optical response and colour of a metal", "method": {"name": "r²SCAN", "program": "dft", "known_error": "In our tests on 21 metals, its reflectance near 633 nm missed the measured one by 4 percentage points in the median, but by 19 to 28 in copper, TiN and AuAl₂, and in an earlier test by 38 in VN."}, "notes": ["The spectrum is that of independent particles, without local fields or spin–orbit coupling. The free electrons' damping isn't calculated, but taken as 0.1 eV. The transitions between bands are smeared by 0.1 eV, and their lifetimes, which would smooth peaks and dips, are left out.", "A reflectance is a flat surface's at normal incidence, and the colour is that of its mirror reflection in daylight. They and ε are means over polarisations. The film is free-standing and has that mean ε, and the sunlight is AM1.5G. The sphere is far smaller than the wavelength, and a value for a range is a mean over photon energy.", "The lowest plasmon is taken as the first energy at which ε₁ rises through zero with an ε₂ under 2, or under 5 if that zero is sharp. The strongest peak of energy loss can lie far higher. Over 8 eV ε₁ often grazes zero, so the plasmon can be many eV wide, and another zero could have counted. Its energy hasn't been tested against measurement."], "structure": {"cell": {"a": 17.039, "b": 4.272, "c": 6.661}, "sites": [["Ca", "4c", 0.143, 0.25, 0.0328], ["Ir", "4c", 0.2119, 0.25, 0.5601], ["Ir", "4c", 0.4632, 0.25, 0.7476], ["Al", "4c", 0.0671, 0.25, 0.4879], ["Al", "4c", 0.2964, 0.25, 0.2551], ["Al", "4c", 0.3169, 0.25, 0.8517], ["Al", "4c", 0.4708, 0.25, 0.3635]], "relaxed_in": "r²SCAN", "starting_structure": "a calculated one from the Alexandria database"}, "values": {"unscreened_plasma_energy_of_free_electrons_eV": 3.57, "least_unscreened_plasma_energy_over_polarisations_eV": 2.86, "polarisation_of_plasmon_and_onset": "along b", "lowest_plasmon_eV": 17.48, "interband_onset_eV": null, "reflectance_percent": {"450 nm": 56, "550 nm": 58, "633 nm": 65, "650 nm": 66}, "permittivity_at_633_nm": {"ε1": -9.6, "ε2": 16}, "interband_ε2": {"0.5 eV": 90, "0.75 eV": 56, "1 eV": 48, "1.25 eV": 37, "1.5 eV": 25, "2 eV": 16, "3 eV": 8.7, "5 eV": 5.5}, "plasmonic_quality_−ε1/ε2_at_633_nm": 0.59, "colour_CIELAB": {"L*": 81, "a*": 3, "b*": 3, "C*": 4}, "sunlight_absorbed_by_an_opaque_piece_percent": 35, "daylight_through_a_10_nm_film_percent": 29, "width_of_hyperbolic_range_eV": 0.0, "absorption_of_a_small_sphere_in_water_um2_per_um3": {"400 to 700 nm": 21, "700 to 1350 nm": 4.1}, "mean_interband_ε2_from_800_to_2500_nm": 48}, "ground_state": {"method": "r²SCAN", "program": "dft", "energy_above_hull_meV_per_atom": 127, "magnetic_order": "none"}, "notes_on_the_results": {"notes": ["The free electrons' plasma energy is 3.57 eV (2.9 along a, 4.4 along b and 3.3 along c). The plasmon is given for light polarised along b, where the crystal conducts best. That polarisation's ε₁ first rises through zero at 5.22 eV, but with an ε₂ of 5.1 that is too damped to count as a plasmon. The lowest zero that is sharp, or has little loss, is the plasmon at 17.48 eV.", "For light polarised along b, the ε₂ of the transitions between bands is already over 1 at 0.3 eV, the lowest energy that is looked at, so no onset is given. A clear window, in which it stays under 1 just above the plasmon, is looked for only where the plasmon lies under 5 eV.", "The absorption of a small sphere of it in water has no strong, clear peak between 0.5 and 5 eV, but rises to 78 μm² per μm³ by 5 eV. The sphere's plasmon needs ε₁ near −3.5 and a small ε₂.", "From 5.23 eV to 6.10 eV, ε₁ is negative for one polarisation and positive for another, and that is the widest of several such stretches. But to count as hyperbolic it has to be larger in size than ε₂ in both, and no such range is 0.05 eV wide. Within that stretch it comes nearest at 5.44 eV, where ε is −0.03 + 4.4i along a, 0.68 + 5.1i along b and −0.64 + 4.8i along c."]}, "run_times": {"this_property": ["r²SCAN single point with independent-particle optics (28 atoms, 120 k-points, 320 bands, k·p interpolation between the k-points): 5.3 min on 16 vCPUs (Intel Xeon)."]}}